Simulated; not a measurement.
{"formula": "Au2ZnIn2", "space_group": "Pmmn", "property": "orbital make-up of the electronic states", "method": {"name": "r²SCAN, with Löwdin's projections of the states", "program": "our DFT code", "known_error": "In our tests on 61 crystals, our DFT code and VASP agreed within 0.05 eV on a centre and 1 point on a share nine times in ten, but another choice of orbitals often changes a share by 10 to 60% of itself, and typically moves a centre by 0.1 eV, or by 0.3 for an early metal's d and 0.7 for a metal's p."}, "notes": ["Our DFT code projects the states on free atoms' orbitals, made orthogonal by Löwdin's method, and our own script averages over energy, so counts and shares are approximate.", "A shell's centre is the mean energy of the middle 80% of its filled states, over all its element's atoms, and its marks are the means around their 10% and 90% points. Its count includes its share of the bonds, so a formally empty shell has one too.", "In our tests against measurement (in arXiv:1505.05245 and arXiv:2007.11150), r²SCAN put the d states of Zn and Cd 1.6 to 3.2 eV too high.", "Energies are from the Fermi level, and states are counted down to −12 eV, or −17 for Zn 3d, In 5s and In 5p. A shell may have gaps between its marks, so its centre is a mean and needn't be a level. Weight in a distant band can pull a mark far out, and the centre too.", "Densities of states are of both spins, and are converged to about 5%, except beside narrow peaks and in dips. Those at the Fermi level are averaged over about 0.1 eV, so beside a steep edge they take in its tail.", "The rest of the states lies in shells that aren't named, such as most elements' outer s, or in no orbital, as between the atoms. Most metals' empty p shells aren't projected on, so their neighbours' counts and shares take in part of that weight.", "These states are calculated without spin–orbit coupling, which would split Au 5d and In 5p."], "values": {"filled_shells": {"Au 5d": {"electrons_per_atom": 9.6, "centre_eV": -5.24, "lower_mark_eV": -6.6, "upper_mark_eV": -4.0}, "Zn 3d": {"electrons_per_atom": 10.0, "centre_eV": -7.72, "lower_mark_eV": -7.9, "upper_mark_eV": -7.0}, "In 5s": {"electrons_per_atom": 1.3, "centre_eV": -5.89, "lower_mark_eV": -9.1, "upper_mark_eV": -1.3}, "In 5p": {"electrons_per_atom": 2.3, "centre_eV": -3.71, "lower_mark_eV": -7.8, "upper_mark_eV": -0.6}}, "states_at_the_fermi_level_per_eV_per_atom": 0.27, "mean_states_per_eV_per_atom_in_ranges_from_the_fermi_level": {"−1.5 to 0 eV": 0.31, "−0.3 to 0 eV": 0.28, "0 to 0.3 eV": 0.25, "0 to 1.5 eV": 0.27}, "shares_at_the_fermi_level_percent": {"In 5p": 48, "In 5s": 13, "Au 5d": 9, "the rest": 29}, "states_at_the_fermi_level_per_eV_per_atom_of_its_element": {"Au 5d": 0.064, "Zn 3d": 0.006, "In 5s": 0.092, "In 5p": 0.33}}, "structure": {"origin_choice": 2, "cell": {"a": 4.531, "b": 4.698, "c": 9.596}, "sites": [["Au", "2a", 0.25, 0.25, 0.0106], ["Au", "2a", 0.25, 0.25, 0.6705], ["Zn", "2b", 0.25, 0.75, 0.1691], ["In", "2b", 0.25, 0.75, 0.4953], ["In", "2b", 0.25, 0.75, 0.8223]], "relaxed_in": "r²SCAN", "starting_structure": "a calculated one from the Alexandria database"}, "ground_state": {"method": "r²SCAN", "program": "our DFT code", "energy_above_hull_meV_per_atom": 55, "magnetic_order": "none"}, "notes_on_the_results": {"notes": ["Within 1.5 eV of the Fermi level the density of states, per eV and atom and averaged over about 0.1 eV, is highest (0.43) at +1.45 eV. Within 1.5 eV of the Fermi level it is lowest (0.20) at +0.70 eV."]}, "run_times": {"this_property": ["Our DFT code, r²SCAN single point with density of states (10 atoms, 256 k-points, 1,470-point k-mesh for the density of states): 18 s on 16 vCPUs (AMD EPYC)."]}}